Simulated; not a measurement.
{"fragment": "SiIN(CH3)2", "formula": "SiC2H6NI", "face": "C49-TiSi₂(021)", "about": "Part of a network of reactions for the thermal atomic layer deposition of TiSi2 on itself. The slab was cut from the crystal at rev-vdW-DF2's lattice (a = 3.537, b = 13.585, c = 3.572 Å), and is 8.6 Å thick, with its lowest 56% of atoms held and Si outermost. In rev-vdW-DF2 it had the lowest surface energy, by only 0.1%, of 34 endings of 9 low-index faces that aren't polar, each in its smallest cell, at chemical potentials midway between those of the film's equilibria with its two neighbouring solids. In rev-vdW-DF2's tests of this slab with Cl, CO and an adatom, a finer k-mesh than the energies' moved an energy of adsorption by up to 0.010 eV (0.7%), a wider cell (where the site was the same) by 0.01 eV (0.8%), and more held layers by 0.04 eV (3.3%), where the percentages are of those energies' mean size. By rev-vdW-DF2's static energies this ending would take up more Si even at the film's Si-poor limit, so a lone fragment here binds to a face that would probably be partly covered. The solid TiSi2 of a cycle's reactions is the usual form, against which this one's static energy is -0.015 eV an atom in rev-vdW-DF2. The film is taken to be this form of the crystal, though it may grow in another, or be amorphous.", "method": "Plane-wave PAW DFT. rev-vdW-DF2 made the structures and vibrations, from starts that learned potentials proposed, and r²SCAN+rVV10, optB88-vdW and RPBE are single points on those structures. optB88-vdW is close kin to rev-vdW-DF2, so their agreement shows little, and RPBE has no dispersion, so it binds large fragments too weakly. A star marks what is adsorbed. Each fragment is alone in its cell on a clean face, where a film that grows is crowded and rough. Energies are electronic, with no zero-point energy unless they say so. The slab is Ti30Si60, with its lowest 50 atoms held, in a cell of 1.36 nm² by 25 Å, with a dipole correction. Its k-mesh is 2×2 shifted for structures and 3×3 for energies, which are extrapolated from a Gaussian smearing of 0.2 eV. Each energy had a search for lower electronic states. rev-vdW-DF2's also tested for a magnet, and the other methods have spin only where it found one. Free molecules and solids were relaxed in rev-vdW-DF2 too, in cells and meshes of their own, and each method has one cutoff for them and the slab. Atoms count as bonded within 1.22 times the sum of their covalent radii plus 0.1 Å, and hollows of different stacking aren't told apart. Wavenumbers are with the slab held still, so by the reduced mass the stretch of a bond to one of its atoms is too low, by up to about half where that atom is much the lighter.", "search": "The learned potential PET-MAD relaxed 112 starts, which were made by docking it at random sites. It then tried 96 changes to the lowest. Another learned potential relaxed 144 more starts. DFT relaxed 5 of the proposed structures.", "known_errors": ["Against 9 binding energies of H, O and small molecules on Ru, Rh and Ir, derived from measurements, the mean absolute error was 0.33 eV (29% of the mean size) in rev-vdW-DF2, 0.49 (43%) in r²SCAN+rVV10, 0.33 (29%) in optB88-vdW and 0.29 (25%) in RPBE. In rev-vdW-DF2, all of them were too strong. RPBE's error is mostly that of NH₃ and two alkanes, which it binds too weakly or not at all. In rev-vdW-DF2, 7 differences between them of over 0.2 eV (0.61 on average) were 25% off, and 100% had the right sign. So rev-vdW-DF2 missed our pass mark (0.2 eV and 25%, with differences under 50% off and 85% right in sign). Trends between faces are barely tested. No measured case had a halogen, a precursor or a large ligand, or was on Mo or a compound.", "A random 75 early fragments were searched again, about three times as hard and from another seed. In rev-vdW-DF2 that found a state over 0.1 eV lower (3% of a mean formation energy) in 6 of them, by at most 0.8 eV. The larger ones among them had had about 50 to 65 starts on PET-MAD, where later ones have 112."], "first_starts_that_became_something_else_on_PET-MAD": {"SiN(CH3)2* + I*": 36, "N(CH3)2* + SiI*": 2}, "formation_energy_eV": {"reaction": "2 CH4(g) + NH3(g) + SiH4(g) + HI(g) → SiIN(CH3)2* + 5 H2(g)", "rev-vdW-DF2": -0.54, "r²SCAN+rVV10": -0.37, "optB88-vdW": -0.51, "RPBE": 1.11, "range": "1.65 eV, 261% of their mean size (0.17 eV without RPBE)", "signs": "differ, but only by RPBE's"}, "in_rev-vdW-DF2": {"bonded": "N to 1 Si; Si to 2 Si and 1 Ti", "bonds_to_the_slab_Å": {"N5–Si(s)": [2.0], "Si10–Si(s)": [2.37, 2.7], "Si10–Ti(s)": [2.52]}, "own_bonds_Å": {"C1–N5": 1.49, "N5–C6": 1.48, "N5–Si10": 1.89, "Si10–I11": 2.51}, "bader_charge_e": -0.44, "bader_charges_e": {"C1": 0.27, "N5": -1.5, "C6": 0.28, "Si10": 0.79, "I11": -0.46}, "work_function_eV": {"clean": 4.95, "with_it": 4.42}, "d_band_centre_of_the_bonded_atoms_when_clean_eV": 1.01, "largest_move_of_a_slab_atom_Å": 0.08, "wavenumbers_cm-1": "26 41 85 92 140 170 185 219 237 260 311 341 385 459 525 874 1001 1070 1098 1138 1203 1380 1407 1418 1425 1438 1444 2924 2934 2995 3009 3015 3020", "poses_and_their_eV_above_it_on_the_structures_mesh": [["N to 1 Si; Si to 2 Si and 1 Ti", 0.0], ["N to 1 Si; Si to 2 Si and 1 Ti", 0.03], ["N to 1 Si; Si to 4 Si and 2 Ti", 0.2], ["Si to 2 Si and 1 Ti", 0.31]], "structure_Å": "C1 0.00 0.00 2.78; H2 0.49 0.21 3.74; H3 0.49 -0.86 2.30; H4 -1.06 -0.24 2.94; N5 0.10 1.19 1.90; C6 -0.55 2.35 2.56; H7 -1.60 2.11 2.79; H8 -0.52 3.23 1.90; H9 -0.01 2.58 3.50; Si10 1.80 1.48 1.13; I11 3.26 1.55 3.18; Si(s) -0.57 0.72 0.07; Ti(s) 1.82 0.72 -1.27; Si(s) 1.67 3.40 -0.26"}, "run_times": ["a search for a fragment's poses with the learned potential PET-MAD (101 atoms): 644 s on 16 vCPUs (AMD EPYC).", "relaxations with a learned potential, and not DFT (101 atoms): 31 s on one shared H100.", "rev-vdW-DF2 relaxation of a slab, 6 runs (90 to 101 atoms): 52 to 594 s each on 16 vCPUs (AMD EPYC, Intel Xeon).", "rev-vdW-DF2 single point on a slab, with a search for lower electronic states, 3 runs (90 to 101 atoms): 31 to 812 s each on 16 vCPUs (AMD EPYC, Intel Xeon).", "r²SCAN+rVV10 single point on a slab, with a search for lower electronic states, 2 runs (90 to 101 atoms): 119 to 482 s each on 16 vCPUs (AMD EPYC, Intel Xeon).", "optB88-vdW single point on a slab, with a search for lower electronic states, 2 runs (90 to 101 atoms): 33 to 84 s each on 16 vCPUs (AMD EPYC, Intel Xeon).", "RPBE single point on a slab, with a search for lower electronic states, 2 runs (90 to 101 atoms): 37 to 44 s each on 16 vCPUs (AMD EPYC).", "rev-vdW-DF2 force constants of an adsorbate by finite differences in the DFT code, 2 runs (101 atoms): 476 to 883 s each on 16 vCPUs (AMD EPYC, Intel Xeon)."]}